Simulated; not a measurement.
{"formula": "Ti8PtAg3", "space_group": "P4/mmm", "property": "relaxed structure and formation energy", "method": {"name": "r²SCAN", "program": "dft", "known_error": "On alloys and other crystals with few anions or none in our tests, it missed measured formation enthalpies by 0.05 eV per atom and volumes by 1.5% on average. Its competing phases and elements may have used any of our builds. Put on one zero, their energies agreed within 0.13 meV per atom in nine of ten, but about one magnetic run in fifty ended in another state."}, "notes": ["The values with spin–orbit coupling rest on a further run, with no atom moved. All the others leave it out.", "The hull is built from a list of measured and predicted phases of these elements, in the same method. Most of those were relaxed by a learned potential and then loosely by DFT, which in a few left the potential's cell as it was.", "In our tests the cohesive energies of 22 transition metals missed by 0.4 eV per atom on average, and a compound carries its elements' errors in proportion.", "The states at the Fermi level are averaged over about 0.1 eV.", "A label such as Ti1 counts that element's sites, in the structure's order.", "The formation energy is relative to ω-Ti (lower in r²SCAN than its usual form), fcc Pt and fcc Ag.", "Our list of phases has no other structure of this formula, so none was compared."], "values": {"formation_energy_eV_per_atom": -0.206, "energy_above_hull_meV_per_atom": 56, "cohesive_energy_eV_per_atom": 4.52, "band_gap_eV": 0.0, "states_at_fermi_level_per_eV_per_atom": 0.52, "unenhanced_sommerfeld_coefficient_mJ_per_K2_per_mol_of_atoms": 1.22, "density_g_per_cm3": 7.4, "volume_Å3_per_atom": 16.87, "magnetic_order": "none", "formation_energy_with_spin_orbit_eV_per_atom": -0.206, "band_gap_with_spin_orbit_eV": 0.0, "states_at_fermi_level_with_spin_orbit_per_eV_per_atom": 0.52, "dimensions_of_bonding": 3, "is_polar": false, "nearest_neighbours_Å": {"Ti–Pt": 2.73, "Ti–Ti": 2.79, "Ti–Ag": 2.89}, "neighbours": {"Ti1, Ti2 and Ti4": "8 Ti at 2.79 to 2.99 Å and 4 Ag at 2.89 to 2.91 Å [cuboctahedron]", "Ti3": "4 Pt at 2.73 Å and 9 Ti (4 at 2.79, 4 at 2.99 and 1 at 3.43 Å)", "Pt": "8 Ti at 2.73 Å and 4 Pt at 2.99 Å [cuboctahedron]", "Ag1 and Ag2": "8 Ti at 2.89 to 2.91 Å and 4 Ag at 2.99 Å [cuboctahedron]"}, "lowest_mixture_of_other_formulas": [{"formula": "Ti2Ag", "space_group": "I4/mmm", "share_of_atoms": 0.5, "formation_energy_eV_per_atom": -0.043, "structure_is_from": "the Materials Project"}, {"formula": "Ti3Pt", "space_group": "Pm-3n", "share_of_atoms": 0.333, "formation_energy_eV_per_atom": -0.694, "structure_is_from": "the Materials Project"}, {"formula": "TiAg", "space_group": "P4/nmm", "share_of_atoms": 0.167, "formation_energy_eV_per_atom": -0.054, "structure_is_from": "the Materials Project"}], "energy_above_that_mixture_meV_per_atom": 56}, "structure": {"cell": {"a": 2.994, "c": 22.576}, "sites": [["Ti", "2g", 0, 0, 0.1566], ["Ti", "2g", 0, 0, 0.3316], ["Ti", "2h", 0.5, 0.5, 0.0761], ["Ti", "2h", 0.5, 0.5, 0.4125], ["Pt", "1a", 0, 0, 0], ["Ag", "1b", 0, 0, 0.5], ["Ag", "2h", 0.5, 0.5, 0.2434]], "relaxed_in": "r²SCAN", "before_relaxation": {"source": "a guess, made by putting other elements into a structure that a learned potential had relaxed, and scaling its cell", "space_group": "P4/mmm", "cell": {"a": 3.005, "c": 22.274}, "sites": [["Ti", "2g", 0, 0, 0.1728], ["Ti", "2g", 0, 0, 0.3331], ["Ti", "2h", 0.5, 0.5, 0.0859], ["Ti", "2h", 0.5, 0.5, 0.4198], ["Pt", "1a", 0, 0, 0], ["Ag", "1b", 0, 0, 0.5], ["Ag", "2h", 0.5, 0.5, 0.2528]]}}, "notes_on_the_results": {"notes": ["DFT reaches this structure both by itself and after a learned potential has taken the relaxation's first steps. No distortion of lower symmetry was looked for, except any that an order of spins or orbitals brings, so the crystal may be unstable against one.", "No lower state came from starting with parallel spins."]}, "run_times": {"relaxation_and_ground_state": ["The learned potential PET-MAD, first guess at the structure, which DFT may not use (12 atoms): 9 s on 4 vCPUs (Intel Xeon).", "r²SCAN single point, 6 runs (12 atoms): from 15 s (162 k-points, light settings) to 35 s (576 k-points) on 4 vCPUs (Intel Xeon), summing to 2.4 min.", "r²SCAN relaxation (12 atoms, 196 k-points, 6 steps): 11 s on 16 vCPUs (AMD EPYC).", "r²SCAN relaxation (12 atoms, 98 k-points, 6 steps): 25 s on 4 vCPUs (Intel Xeon).", "r²SCAN single point with band energies (12 atoms, 242 k-points, bands at 126 k-points): 11 s on 16 vCPUs (AMD EPYC).", "r²SCAN single point with density of states (12 atoms, 98 k-points, 784-point k-mesh for the density of states): 31 s on 4 vCPUs (Intel Xeon).", "r²SCAN+SOC single point with density of states (12 atoms, 98 k-points, 784-point k-mesh for the density of states): 23 s on 16 vCPUs (AMD EPYC).", "Together these used 26 vCPU-minutes."]}}